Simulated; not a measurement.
{"formula": "PbZrO3", "space_group": "Pbam", "property": "point defect", "of": {"defect": "Bi on Pb's site", "site": ["Pb", "4h", 0.1936, 0.1243, 0.5]}, "method": {"name": "r²SCAN supercell at one k-point, searched from several starting structures in PBEsol, corrected for its size, and set against HSE06's band edges, with the energies of the states that are stable or nearly so from a larger supercell of 160 atoms", "program": "VASP 6.6.1, with our DFT code for the band edges and the permittivity, and pydefect 0.10.1 for the correction", "known_error": "Twenty donors' levels were 0.15 eV from measured ones on average, but the seven deeper than 0.1 eV were 0.4 off and the worst 1.4; formation energies were 0.5 eV off for Schottky and Frenkel pairs, nearly all in halides, and a like calculation of neutral oxygen vacancies was 0.8 eV off; those tests had no larger supercell."}, "notes": ["Spin–orbit coupling is left out, and could move a level in the 6p shell of Bi by half an eV or more, though hardly one in its 6s shell.", "The remaining notes are on the crystal's structure and ground state.", "The gap in r²SCAN is typically 20 to 30% too narrow, by our tests.", "With spin–orbit coupling a gap in r²SCAN is usually too narrow, so it needn't be nearer the real one than the gap without."], "caution": "Some of these results are doubtful; see the notes after them.", "structure": {"cell": {"a": 5.917, "b": 11.825, "c": 8.221}, "sites": [["Pb", "4g", 0.2027, 0.1302, 0], ["Pb", "4h", 0.1936, 0.1243, 0.5], ["Zr", "8i", 0.2397, 0.3762, 0.2504], ["O", "4e", 0, 0, 0.2964], ["O", "4f", 0, 0.5, 0.269], ["O", "4g", 0.1987, 0.9031, 0], ["O", "4h", 0.2233, 0.8444, 0.5], ["O", "8i", 0.0328, 0.2383, 0.2205]], "relaxed_in": "r²SCAN", "starting_structure": "a measured one from the Crystallography Open Database"}, "values": {"host_band_gap_eV": 3.86, "stable_charges": [1, 0, -1, -3], "transition_levels": [{"charges": "+1/0", "above_valence_band_eV": 3.25, "below_conduction_band_eV": 0.61, "kind": "electron localised at the defect"}, {"charges": "0/-1", "above_valence_band_eV": 3.28, "below_conduction_band_eV": 0.58}, {"charges": "-1/-3", "above_valence_band_eV": 3.34, "below_conduction_band_eV": 0.52}], "formation_energy_with_fermi_level_at_valence_band_top_eV": {"+1": -1.96, "0": 1.29, "-1": 4.58, "-2": 8.04, "-3": 11.25}, "formation_energy_with_fermi_level_in_mid_gap_eV": -0.03, "growth_for_these_energies": {"favours_the_defect": "most", "chemical_potentials_from_elements_at_0_K_eV": {"Bi": 0.0, "Pb": -0.36}, "in_equilibrium_with": ["the phases into which the crystal would decompose, in its place", "elemental Bi", "solid PbO from the Materials Project", "solid Bi₂O₃ from the Materials Project"]}, "unpaired_electrons": {"+1": 0, "0": 1, "-1": 0, "-3": 0}, "capture_of_a_carrier": {"charge_before": -3, "captures": "hole", "zero_phonon_line_eV": 3.22, "relaxation_energy_eV": 0.79, "mean_phonon_energy_meV": 45, "huang_rhys_factor": 17.6, "classical_barrier_to_nonradiative_capture_eV": 1.86, "emission_peak_if_radiative_eV": 2.42, "emission_width_at_300_K_eV": 0.53}}, "ground_state": {"method": "r²SCAN", "program": "our DFT code", "energy_above_hull_meV_per_atom": 34, "magnetic_order": "none"}, "notes_on_the_results": {"notes": ["Charges from +1 to −3 were calculated, in a supercell of 80 atoms whose images lie 10.1 Å apart. There, at one mean-value k-point, away from Γ, VASP relaxed 50 defect structures with PBEsol, and then, with r²SCAN, the best at each charge that the defect held. A relaxation stops, often at its first step in the second functional, once it is predicted to gain under 4 meV more in the first or 8 meV in the second, and that gain is counted. One that runs out of steps may have up to 50 meV left. The size correction (after Kumagai and Oba) uses a static permittivity of 45 to 153 by axis. Each of two sites of Pb had its own search through the charges. The numbers here are for the site Pb2, on which the defect costs least in r²SCAN, to within 0.05 eV, at a charge of 0.", "Aligned by the mean electrostatic potential, HSE06's valence-band top lies 0.44 eV below r²SCAN's, and its conduction-band bottom 0.14 eV above r²SCAN's, whose gap is 3.27 eV with the supercell's settings. These values leave out spin–orbit coupling, which narrows the ground state's gap by 0.29 eV. Unless it is said below, a deep level stays put while those edges move, so its depth changes by that edge's shift.", "With r²SCAN, VASP also relaxed the states that are stable or nearly so in a larger supercell, of 160 atoms whose images lie 14.4 Å apart, and corrected them likewise. That changed their energies by −0.02 eV at +1, +0.09 eV at 0, +0.09 eV at 0 with the electron trapped, +0.12 eV at −1, +0.18 eV at −2 and +0.22 eV at −3. The results include those changes, while the structures, the relaxation that follows a capture and any other state's energy are the first cell's. Counting from the valence-band top, the first cell alone gave (+1/0) at 3.15 eV; (0/−1) at 3.25 eV; (−1/−3) at 3.29 eV. A still larger cell might move (+1/0) by up to as much again, either way.", "At the level (+1/0) the electron is localised on a single Bi (one with 6 O neighbours). Its energy is taken from the orbital that it fills, in the distorted cell with that orbital empty, since r²SCAN would spread it out, and moves with the conduction-band bottom from r²SCAN to HSE06. The level (−1/−3) takes more than one electron at once (negative U), and there the charge −2 lies 0.12 eV higher.", "At a charge of +1, it has 8 O at 2.21 to 3.14 Å, where Pb had 8 O at 2.49 to 3.01 Å. At a charge of −1, it has 5 O at 2.36 to 2.84 Å, where Pb had 8 O at 2.49 to 3.01 Å (of which 3 O are now 3.28 to 3.51 Å away), and one O atom has moved 1.1 Å away from the defect's site. At a charge of −3, it has 2 O at 2.42 to 2.85 Å, where Pb had 8 O at 2.49 to 3.01 Å (of which 7 O are now 3.20 to 3.49 Å away), and lies 0.4 Å off the site. At a charge of 0 the defect has the localised electron. 64% of its orbital is on one Bi, with 7% on one O nearby. The Bi's 6 bonds to O, of 2.21 to 2.66 Å, change by between −0.06 and +0.71 Å. The Bi moves 0.32 Å relative to those neighbours.", "These energies put the crystal 34 meV per atom above its competing phases of other formulas, so it is taken as level with them, which narrows the chemical potentials' range or fixes them.", "At a charge of −3 the defect can capture a hole from the valence-band top, which frees 3.22 eV. The atoms then move, by 4.7 amu^½ Å in mass-weighted distance, and give 0.79 eV to phonons, so the emission peaks at 2.42 eV. Of that relaxation, 0.31 eV is the correction for the cell's size, mostly for the ions' polarisation beyond it. The motion and its forces are only those within the cell. By the forces that set off that motion, the phonons' mean energy is 45 meV, and so the Huang–Rhys factor is 18. That makes the band 0.44 eV wide at half its height in the cold, and 0.53 eV at 300 K. The two states' parabolas cross 1.9 eV up, which is the classical barrier to capture without light. Any error in HSE06's gap passes into these energies. This capture is at the level (−2/−3), 3.22 eV above the valence-band top and 0.64 eV below the conduction-band bottom. That isn't among the levels above, since the state at a charge of −2 misses being stable by 0.12 eV where it comes nearest. In that state, with one unpaired electron and 67% of the atoms' spin on one Bi, it has 1 O at 2.32 Å, where Pb had 8 O at 2.49 to 3.01 Å (of which 7 O are now 3.05 to 3.44 Å away), and lies 0.3 Å off the site, and one O atom has moved 0.7 Å away from the defect's site. Stiff modes rule the phonons' mean energy, so the Huang–Rhys factor is a lower bound. The hole is taken from its band's edge, though by this method it first traps itself in this crystal, by perhaps 0.29 eV, which would lower the zero-phonon line by as much. In our tests in GaN, this method's emission peaks were 0.15 to 0.9 eV too low.", "The levels on the other site are only for information, and are from r²SCAN's energies in the first supercell, counted from HSE06's valence-band top. On Pb1 it costs 0.04 eV more in mid-gap, and has (+1/0) at 3.15 eV; (0/−1) at 3.19 eV; (−1/−3) at 3.27 eV.", "O₂ is taken as no richer than at 1000 K and 1 bar, and all else is at 0 K. With the Fermi level less than 1.96 eV above the valence-band top, or less than 0.11 eV below the conduction-band bottom, its energy is below zero, so it would form until it had pushed the Fermi level back.", "The charge 0 is stable by only 0.02 eV, which is within this method's error, so it may not be stable at all. Only the nearest neighbours are listed, so longer bonds may be left out. An element's sites are numbered in the order in which the structure lists them. In such a compound of Pb, HSE06's gap may be too wide as well as too narrow, and the levels' depths err with it. The edges' error also passes into the formation energies of charged states, and of those with a shallow or localised carrier.", "The remaining notes are on the crystal's structure and ground state.", "The ground state's band edges weren't searched for again with spin–orbit coupling, so its gap with that may be too wide."]}, "run_times": {"this_property": ["Our DFT code, r²SCAN single point (40 atoms, 16 k-points): 17 s on 4 vCPUs (AMD EPYC).", "Our DFT code, HSE06 single point with band energies (40 atoms, 18 k-points, bands at 5 k-points): 3.3 min on 32 vCPUs (AMD EPYC).", "Our DFT code, r²SCAN single point with band energies (40 atoms, 32 k-points, bands at 4 k-points): 9 s on 16 vCPUs (AMD EPYC).", "Our DFT code, r²SCAN DFPT Γ-point phonons, permittivity and Born charges with their ground state (40 atoms, 16 k-points, further k-points of its own for the field's response): 2.6 min on 16 vCPUs (AMD EPYC).", "Our DFT code, r²SCAN DFPT Γ-point phonons with their ground state (40 atoms, 72 k-points): 5.9 min on 16 vCPUs (AMD EPYC).", "pydefect, finite-size charge corrections, 76 runs: 2 to 7 s each on 4 vCPUs, summing to 3.6 min.", "Its runs, timed or not, include those on the perfect crystal, and any on an element, but not those behind its hull of competing phases."]}}